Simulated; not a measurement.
{"formula": "LiCuCl4", "space_group": "P2_1/c", "property": "magnetic ground state among collinear orders", "method": {"name": "r²SCAN+rVV10", "program": "dft", "known_error": "On insulators without a U in our tests, it told rightly whether a magnet has a net moment or is an antiferromagnet in 124 of 135, missed measured ordered moments by 0.4 μB on average, and gave an order to 9 of 22 that really have none. Its competing phases and elements may have used any of our builds. Put on one zero, their energies agreed within 0.13 meV per atom in nine of ten, but about one magnetic run in fifty ended in another state."}, "caution": "Some of these results are doubtful; see the notes after them.", "structure": {"cell": {"a": 6.018, "b": 3.692, "c": 12.315, "beta": 117.05}, "sites": [["Li", "2a", 0, 0, 0], ["Cu", "2d", 0.5, 0, 0.5], ["Cl", "4e", 0.2114, 0.1442, 0.8693], ["Cl", "4e", 0.3083, 0.4991, 0.1131]], "relaxed_in": "r²SCAN+rVV10", "starting_structure": "a calculated one from the Alexandria database"}, "values": {"magnetic_order": "none", "kind_of_order_is_decided_in_this_method": true, "net_moment_μB_per_formula_unit": 0.0}, "ground_state": {"method": "r²SCAN+rVV10", "program": "dft", "energy_above_hull_meV_per_atom": 43}, "notes_on_the_results": {"notes": ["No lower state came from starting with parallel or opposed spins.", "At its size, the gap in r²SCAN+rVV10 is typically 20 to 40% too narrow, by our tests, and can be under half the real one."]}}